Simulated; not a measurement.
{"formula": "Sc2ZrAlO", "space_group": "P4/mmm", "property": "electric field gradients and quadrupole couplings", "method": {"name": "r²SCAN", "program": "dft", "known_error": "In our tests on 74 crystals, 83 quadrupole couplings of various elements lay typically 10% from the measured ones, and within 25% four times in five, though small ones can be far off."}, "notes": ["The gradients are for atoms at rest. Vzz is the tensor's principal value of largest size. A coupling is the size of eQVzz/h, for the isotope's tabulated quadrupole moment Q (Stone, IAEA, INDC(NDS)-0833, 2021)."], "caution": "Some of these results are doubtful; see the notes after them.", "structure": {"cell": {"a": 4.291, "c": 4.588}, "sites": [["Sc", "2e", 0, 0.5, 0.5], ["Zr", "1a", 0, 0, 0], ["Al", "1c", 0.5, 0.5, 0], ["O", "1b", 0, 0, 0.5]], "relaxed_in": "r²SCAN", "starting_structure": "a calculated one from the Alexandria database"}, "values": {"sites": {"Sc": {"Vzz_1e21_V_per_m2": 3.82, "asymmetry": 0.71, "isotope": "45Sc", "quadrupole_coupling_size_MHz": 20.3, "highest_NQR_line_MHz": 4.12}, "Zr": {"Vzz_1e21_V_per_m2": -0.84, "asymmetry": 0.0, "isotope": "91Zr", "quadrupole_coupling_size_MHz": 3.58, "highest_NQR_line_MHz": 1.07}, "Al": {"Vzz_1e21_V_per_m2": 0.77, "asymmetry": 0.0, "Vzz_axis": "along c", "isotope": "27Al", "quadrupole_coupling_size_MHz": 2.72, "highest_NQR_line_MHz": 0.815}, "O": {"Vzz_1e21_V_per_m2": 2.31, "asymmetry": 0.0, "isotope": "17O", "quadrupole_coupling_size_MHz": 1.43, "highest_NQR_line_MHz": 0.429}}}, "ground_state": {"method": "r²SCAN", "program": "dft", "energy_above_hull_meV_per_atom": 66, "magnetic_order": "none"}, "notes_on_the_results": {"notes": ["By Löwdin's projections, Al's p orbital along the axis of Vzz holds 0.91 electrons, and the two across it 0.91 each on average. These counts move charge from anions to cations, so they compare only between sites with like neighbours, and to about 0.03 electron. In our tests an imbalance of under 0.2 electron followed the gradient poorly.", "At Sc, Zr and O, a coarser mesh of k-points may change the gradient by up to a quarter, or by 0.04 × 10²¹ V/m² where it is small."]}, "run_times": {"this_property": ["r²SCAN single point with electric field gradients, 2 runs (5 atoms): 13 s (2,178 k-points) and 22 s (4,608 k-points) on 4 vCPUs (AMD EPYC).", "r²SCAN single point (5 atoms, 1,008 k-points): 9 s on 4 vCPUs (AMD EPYC).", "Together these used 2.9 vCPU-minutes."]}}